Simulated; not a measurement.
{"formula": "Cs3Rb3BaI8", "space_group": "R-3m", "property": "orbital make-up of the electronic states", "method": {"name": "r²SCAN+rVV10, with Löwdin's projections of the states", "program": "our DFT code", "known_error": "In our tests on 61 crystals, our DFT code and VASP agreed within 0.05 eV on a centre and 1 point on a share nine times in ten, but another choice of orbitals often changes a share by 10 to 60% of itself, and typically moves a centre by 0.1 eV, or by 0.3 for an early metal's d and 0.7 for a metal's p."}, "notes": ["Our DFT code projects the states on free atoms' orbitals, made orthogonal by Löwdin's method, and our own script averages over energy, so counts and shares are approximate.", "A shell's centre is the mean energy of the middle 80% of its filled states, over all its element's atoms, and its marks are the means around their 10% and 90% points. Its count includes its share of the bonds, so a formally empty shell has one too.", "Energies are from the valence-band top, and states are counted down to −17 eV. A shell may have gaps between its marks, so its centre is a mean and needn't be a level. Weight in a distant band can pull a mark far out, and the centre too.", "The shares of the highest filled and the lowest empty state are means over any states that are degenerate with them. Those within 0.3 eV can differ, since a flatter band nearby can outweigh that state.", "The empty d shell of Ba is projected on for the shares, and not for the counts.", "The empty d shell of Cs isn't projected on, so the other atoms' shares take in part of that weight.", "The d shell of Ba is wide enough to take in part of the neighbours' states, so its weight in the filled states can be too high.", "These states are calculated without spin–orbit coupling, which would split Ba 5p, Cs 5p, I 5p and Rb 4p.", "The remaining notes are on the crystal's structure and ground state.", "The gap of a halide in r²SCAN+rVV10 is typically 25 to 35% too narrow, by our tests.", "With spin–orbit coupling a gap in r²SCAN+rVV10 is usually too narrow, so it needn't be nearer the real one than the gap without."], "caution": "Some of these results are doubtful; see the notes after them.", "structure": {"cell": {"a": 10.426, "c": 26.557}, "sites": [["Cs", "9d", 0.5, 0, 0.5], ["Rb", "9e", 0.5, 0, 0], ["Ba", "3a", 0, 0, 0], ["I", "6c", 0, 0, 0.2551], ["I", "18h", 0.157, 0.843, 0.0738]], "relaxed_in": "r²SCAN+rVV10", "starting_structure": "a calculated one from the Alexandria database"}, "values": {"filled_shells": {"Cs 5p": {"electrons_per_atom": 6.0, "centre_eV": -6.86, "lower_mark_eV": -6.9, "upper_mark_eV": -6.8}, "Rb 4p": {"electrons_per_atom": 6.0, "centre_eV": -9.34, "lower_mark_eV": -9.5, "upper_mark_eV": -9.3}, "Ba 5p": {"electrons_per_atom": 6.0, "centre_eV": -11.61, "lower_mark_eV": -11.8, "upper_mark_eV": -10.4}, "I 5p": {"electrons_per_atom": 5.8, "centre_eV": -0.43, "lower_mark_eV": -0.9, "upper_mark_eV": -0.1}}, "shares_within_0.3_eV_of_the_valence_band_top_percent": {"I 5p": 98, "the rest": 2}, "shares_within_0.3_eV_of_the_conduction_band_bottom_percent": {"Ba 5d": 16, "I 5p": 3, "the rest": 82}, "shares_of_the_highest_filled_state_percent": {"I 5p": 99, "the rest": 1}, "shares_of_the_lowest_empty_state_percent": {"Ba 5d": 2, "I 5p": 1, "the rest": 97}}, "ground_state": {"method": "r²SCAN+rVV10", "program": "our DFT code", "energy_above_hull_meV_per_atom": 45, "magnetic_order": "none"}, "notes_on_the_results": {"notes": ["The highest energy at which Cs 5p holds most of the states is −6.76 eV, and the next band begins 5.65 eV above that. The highest energy at which Rb 4p holds most of the states is −9.21 eV, and the next band begins 2.25 eV above that. The highest energy at which Ba 5p holds most of the states is −11.71 eV, and the next band begins 0.95 eV above that.", "The rest of the states lies in shells that aren't named, such as most elements' outer s, or in no orbital, as between the atoms. At the conduction-band bottom it is so large that the named shells are a poor description. Most metals' empty p shells aren't projected on, so their neighbours' counts and shares take in part of that weight."]}, "run_times": {"this_property": ["Our DFT code, r²SCAN+rVV10 single point with density of states, 2 runs (15 atoms, 3×3×3 k-mesh, 7×7×7 k-mesh for the density of states): 68 to 70 s each on 16 vCPUs (Intel Xeon).", "Of these, the runs added for the analysis of the shells (methods run: r²SCAN+rVV10) used 18 vCPU-minutes.", "Of these, the runs added for the analysis of the band edges (methods run: r²SCAN+rVV10) used 19 vCPU-minutes.", "A calculation may also rest on runs that weren't added for it."]}}